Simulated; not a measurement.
{"material": "WTe₂ on TiNBr", "family": "stacked monolayers of unlike semiconductors", "design": {"first": "TiNBr", "second": "WTe2"}, "what": "The band offsets of one monolayer on another. The barrier for an electron is the second sheet's conduction edge less the first's, and for a hole the first's valence edge less the second's. Where a sheet's two faces are of different elements, the one named last faces the other sheet. A polar sheet's free structure may be given either way up. No sheet's stability was tested. Structures are Cartesian, in Å.", "method": "Each free sheet is relaxed in r²SCAN+rVV10 within its structure type, after a rough relaxation in PBEsol. Its band edges against the vacuum are HSE06's, with r²SCAN's shift by spin–orbit coupling. A slightly strained common cell, relaxed in r²SCAN+rVV10, adds the dipole that joining makes. It stands for a twisted or incommensurate stack, on which the spacing and binding depend. The sheets' mixing of states and screening of each other are left out, as are excitons, and an alloy is one ordered cell. All is in VASP, without spin polarisation.", "check_against_measurements": {"summary": "No barrier for electrons was scored against a measurement in this family. Five between dichalcogenides of Mo, W or Pt were missed by 0.07 eV on average (Baranowski 2017, Li 2021, Catanzaro 2023, Zhao 2024, Zhang 2025). The one that was found for another sheet, from MoS₂ into BN, is converted from two measurements for holes that disagree (Xing 2020, Huberich 2026), and the calculation is 1.3 eV under their mean. The barrier for holes failed its check, mostly through doubtful measurements that it missed by up to 2.8 eV, as from WSe₂ into SnS₂ (Zribi 2019). It was 0.4 to 0.5 eV too small into BN from three dichalcogenides (Ulstrup 2019, Sushko 2020, Magorrian 2022), and 0.4 too large from MoSe₂ into PbI₂ (Xiao 2020). From WS₂ into GaS it is 0.97 eV, against 0.58 for stoichiometric GaS and 0.92 for a sulphur-poor film (Lu 2021). The least change below is a guess from those misses. No binding energy was checked.", "properties": {"barrier for electrons": {"bar": "unchecked", "least_change_taken_as_resolved": "0.6 eV"}}, "failed": {"barrier for holes": "an error in a change of 1.12 eV, against a bar of 0.35 and 1.07 for predicting no change, mostly through three doubtful measurements among nine"}}, "warnings": ["This is the prismatic form of WTe₂. The monolayer that is grown has the distorted 1T′ structure instead, with a far smaller gap (Tang et al., arXiv:1703.03151)."], "caution": "Some of these results are doubtful; see the notes after them.", "first": {"name": "TiNBr", "formula": "TiNBr", "structure_type": "rectangular, like FeOCl", "edges_against_the_facing_vacuum_eV": {"r2SCAN": {"valence": -6.545, "conduction": -5.611}, "HSE06": {"valence": -6.939, "conduction": -5.342}, "HSE06_with_spin_orbit_shift": {"valence": -6.931, "conduction": -5.334}}, "edges_in_this_cell's_zone": ["Γ", "Γ"], "gap_eV": 1.597, "least_direct_gap_eV": 1.597, "vacuum_rise_from_far_to_facing_side_eV": -0.0, "before_relaxing": {"symbols": ["Ti", "Ti", "N", "Br", "N", "Br"], "cell": [[3.349, 0.0, 0.0], [0.0, 3.927, 0.0], [0.0, 0.0, 19.49912]], "positions": [[0.0, 0.0, 10.41612], [1.6745, 1.9635, 9.083], [0.0, 1.9635, 10.16616], [1.6745, 0.0, 12.49912], [1.6745, 0.0, 9.33296], [0.0, 1.9635, 7.0]]}, "relaxed": {"symbols": ["Ti", "Ti", "N", "Br", "N", "Br"], "cell": [[3.354744, 0.0, 0.0], [0.0, 3.920715, 0.0], [0.0, 0.0, 19.479949]], "positions": [[0.0, 0.0, 10.496397], [1.677372, 1.960358, 8.983553], [0.0, 1.960358, 10.085304], [1.677372, 0.0, 12.479949], [1.677372, 0.0, 9.394645], [0.0, 1.960358, 7.0]]}}, "second": {"name": "WTe2", "formula": "WTe2", "structure_type": "trigonal prisms, like MoS₂", "edges_against_the_facing_vacuum_eV": {"r2SCAN": {"valence": -4.834, "conduction": -3.668}, "HSE06": {"valence": -4.999, "conduction": -3.532}, "HSE06_with_spin_orbit_shift": {"valence": -4.718, "conduction": -3.578}}, "edges_in_this_cell's_zone": ["K", "K"], "gap_eV": 1.139, "least_direct_gap_eV": 1.139, "vacuum_rise_from_far_to_facing_side_eV": -0.0, "before_relaxing": {"symbols": ["Te", "W", "Te"], "cell": [[3.6025, 0.0, 0.0], [-1.80125, 3.119857, 0.0], [0.0, 0.0, 17.598054]], "positions": [[-0.0, 2.079904, 7.0], [0.0, 0.0, 8.799027], [-0.0, 2.079904, 10.598054]]}, "relaxed": {"symbols": ["Te", "W", "Te"], "cell": [[3.541878, 0.0, 0.0], [-1.770939, 3.067357, 0.0], [0.0, 0.0, 17.598324]], "positions": [[-0.0, 2.044904, 7.0], [-0.0, 0.0, 8.799162], [-0.0, 2.044904, 10.598324]]}}, "alignment": "type III by the free sheets, with the conduction edge of TiNBr 0.62 eV below the valence edge of WTe₂. The dipole would part those edges by 0.57 eV, but it includes electrons that cross between the sheets, which can't open a gap", "barriers_from_first_into_second_eV": {"electron": 0.574, "hole": -1.032}, "stack": {"principal_strains": [[0.0283, 0.0218], [-0.0205, -0.0261]], "spacing_A": 3.659, "rigid_binding_meV_per_A2": 15.75, "rise_of_second_sheet_by_the_dipole_eV": -1.181, "before_relaxing": {"symbols": ["Ti", "Ti", "N", "Br", "N", "Br", "Ti", "Ti", "N", "Br", "N", "Br", "Ti", "Ti", "N", "Br", "N", "Br", "Ti", "Ti", "N", "Br", "N", "Br", "Ti", "Ti", "N", "Br", "N", "Br", "Ti", "Ti", "N", "Br", "N", "Br", "Te", "W", "Te", "Te", "W", "Te", "Te", "W", "Te", "Te", "W", "Te", "Te", "W", "Te", "Te", "W", "Te", "Te", "W", "Te", "Te", "W", "Te"], "cell": [[6.899161, 0.0, 0.0], [3.449582, 12.018462, 0.0], [0.0, 0.0, 26.543273]], "positions": [[6.899162, 8.012308, 10.496397], [5.174371, 6.009231, 8.983553], [6.899162, 6.009231, 10.085304], [5.174372, 8.012308, 12.479949], [5.174372, 8.012308, 9.394645], [6.899162, 6.009231, 7.0], [6.899161, 4.006154, 10.496397], [5.174371, 2.003077, 8.983553], [6.899161, 2.003077, 10.085304], [5.174371, 4.006154, 12.479949], [5.174371, 4.006154, 9.394645], [6.899161, 2.003077, 7.0], [3.449581, 8.012308, 10.496397], [1.724791, 6.009231, 8.983553], [3.449581, 6.009231, 10.085304], [8.623952, 8.012308, 12.479949], [8.623952, 8.012308, 9.394645], [3.449581, 6.009231, 7.0], [3.449581, 4.006154, 10.496397], [1.72479, 2.003077, 8.983553], [3.449581, 2.003077, 10.085304], [1.724791, 4.006154, 12.479949], [1.724791, 4.006154, 9.394645], [3.449581, 2.003077, 7.0], [3.44958, 0.0, 10.496397], [5.174372, 10.015385, 8.983553], [6.899162, 10.015385, 10.085304], [1.72479, 0.0, 12.479949], [1.72479, 0.0, 9.394645], [6.899162, 10.015385, 7.0], [0.0, 0.0, 10.496397], [8.623952, 10.015385, 8.983553], [3.449581, 10.015385, 10.085304], [5.174371, 0.0, 12.479949], [5.174371, 0.0, 9.394645], [3.449581, 10.015385, 7.0], [7.209162, 8.182308, 19.543273], [8.933952, 9.183847, 17.744111], [7.209162, 8.182308, 15.944949], [5.484372, 5.177693, 19.543273], [7.209162, 6.179231, 17.744111], [5.484372, 5.177693, 15.944949], [3.759581, 2.173077, 19.543273], [5.484371, 3.174616, 17.744111], [3.759581, 2.173077, 15.944949], [5.484372, 11.186924, 19.543273], [3.75958, 0.17, 17.744111], [5.484372, 11.186924, 15.944949], [3.759582, 8.182308, 19.543273], [5.484372, 9.183847, 17.744111], [3.759582, 8.182308, 15.944949], [2.034791, 5.177693, 19.543273], [3.759581, 6.179231, 17.744111], [2.034791, 5.177693, 15.944949], [7.209162, 2.173077, 19.543273], [2.034791, 3.174616, 17.744111], [7.209162, 2.173077, 15.944949], [8.933953, 11.186924, 19.543273], [0.31, 0.17, 17.744111], [8.933953, 11.186924, 15.944949]]}, "relaxed": {"symbols": ["Ti", "Ti", "N", "Br", "N", "Br", "Ti", "Ti", "N", "Br", "N", "Br", "Ti", "Ti", "N", "Br", "N", "Br", "Ti", "Ti", "N", "Br", "N", "Br", "Ti", "Ti", "N", "Br", "N", "Br", "Ti", "Ti", "N", "Br", "N", "Br", "Te", "W", "Te", "Te", "W", "Te", "Te", "W", "Te", "Te", "W", "Te", "Te", "W", "Te", "Te", "W", "Te", "Te", "W", "Te", "Te", "W", "Te"], "cell": [[6.899161, 0.0, 0.0], [3.449582, 12.018462, 0.0], [0.0, 0.0, 26.725209]], "positions": [[6.89866, 8.012851, 10.399752], [5.174442, 6.009315, 8.980039], [6.899425, 6.009176, 10.029271], [5.183281, 8.01282, 12.396739], [5.175468, 8.012101, 9.361735], [6.899324, 6.009221, 7.000641], [6.898794, 4.004407, 10.397934], [5.175111, 2.003974, 8.977617], [6.899278, 2.003262, 10.026093], [5.170965, 3.994523, 12.391294], [5.173844, 4.006282, 9.360248], [6.899204, 2.003574, 7.0], [3.449092, 8.012863, 10.399759], [1.72486, 6.00931, 8.980037], [3.449844, 6.009178, 10.029271], [8.632867, 8.01282, 12.396741], [8.625052, 8.012099, 9.361739], [3.449749, 6.00922, 7.000638], [3.449212, 4.0044, 10.397941], [1.725532, 2.003968, 8.977607], [3.449696, 2.003257, 10.026091], [1.72139, 3.994523, 12.391295], [1.72426, 4.006283, 9.360249], [3.449623, 2.003574, 7.000002], [3.450413, 0.001198, 10.393683], [5.173907, 10.014278, 8.978873], [6.89914, 10.015212, 10.028041], [1.718204, 0.011391, 12.384895], [1.724097, -8e-05, 9.356648], [6.899429, 10.014747, 7.000527], [0.000841, 0.001194, 10.39368], [8.623492, 10.014276, 8.978882], [3.449561, 10.01521, 10.028043], [5.167789, 0.01139, 12.384895], [5.173676, -8.1e-05, 9.356646], [3.44985, 10.014746, 7.000529], [7.208539, 8.180707, 19.725209], [8.93279, 9.181802, 17.892935], [7.205504, 8.182025, 16.054013], [5.484444, 5.17394, 19.718606], [7.209433, 6.183439, 17.890131], [5.486448, 5.18458, 16.051535], [3.759432, 2.174846, 19.713747], [5.484066, 3.176642, 17.87879], [3.758434, 2.171083, 16.037422], [5.484895, 11.188124, 19.718998], [3.760736, 0.173411, 17.884672], [5.487365, 11.177319, 16.056857], [3.758959, 8.180709, 19.725208], [5.48321, 9.181803, 17.892932], [3.755922, 8.182026, 16.054012], [2.034861, 5.173943, 19.718605], [3.75985, 6.183438, 17.890131], [2.036865, 5.18458, 16.051536], [7.209014, 2.174848, 19.713747], [2.034487, 3.176641, 17.87879], [7.208017, 2.171084, 16.037422], [8.934478, 11.188126, 19.718999], [0.311156, 0.173411, 17.884673], [8.936945, 11.177318, 16.056859]]}}, "notes_on_the_results": {"warnings": ["Whatever its alignment is said to be, the junction has next to no gap, by HSE06's or r²SCAN's edges or at the k-points of the strained stack. Electrons can then cross between the sheets, which the stack's coarse k-mesh counts badly, so the dipole, the barriers and the type of alignment are unreliable."]}, "run_times": ["r²SCAN+rVV10 relaxation of a free sheet in VASP, on 10×8 k-points (6 atoms): 735 s on 16 vCPUs (AMD EPYC).", "r²SCAN and HSE06 bands of a free sheet in VASP, on 14×12 k-points (6 atoms): 1,091 s on 16 vCPUs (Intel Xeon).", "r²SCAN bands of a free sheet with spin–orbit coupling in VASP, on 28×24 k-points (6 atoms): 1,035 s on 16 vCPUs (AMD EPYC).", "r²SCAN+rVV10 relaxation of a free sheet in VASP, on 9×9 k-points (3 atoms): 290 s on 16 vCPUs (Intel Xeon).", "r²SCAN and HSE06 bands of a free sheet in VASP, on 18×18 k-points (3 atoms): 364 s on 16 vCPUs (AMD EPYC).", "r²SCAN bands of a free sheet with spin–orbit coupling in VASP, on 36×36 k-points (3 atoms): 452 s on 16 vCPUs (AMD EPYC).", "r²SCAN+rVV10 search for the stack's spacing in VASP, on 3×2 k-points (60 atoms): 4,226 s on 16 vCPUs (AMD EPYC).", "r²SCAN+rVV10 relaxation of the stack in VASP, on 3×2 k-points (60 atoms): 2,717 s on 16 vCPUs (AMD EPYC).", "r²SCAN+rVV10 energy and dipole of the stack in VASP, on 3×2 k-points (60 atoms): 992 s on 16 vCPUs (AMD EPYC).", "r²SCAN+rVV10 energy and dipole of the stack's lower sheet in VASP, on 3×2 k-points (36 atoms): 621 s on 16 vCPUs (Intel Xeon).", "r²SCAN+rVV10 energy and dipole of the stack's upper sheet in VASP, on 3×2 k-points (24 atoms): 437 s on 16 vCPUs (AMD EPYC)."]}